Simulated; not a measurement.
{"property": "binding energies and charge levels of a defect pair", "host": "zinc-blende GaP", "formula": "GaP", "space_group": "F-43m", "defect": "Cd on a site of Ga next to Cd on a site of Ga", "symbol": "Cd_Ga–Cd_Ga", "method": "The defects' values and the gaps are calculated by DFT, and not measured. The main ones are the hybrid HSE06's, with r²SCAN's beside them where those were obtained. The program is the DFT code, a plane-wave PAW code, at 420 eV, with one mean-value k-point in each supercell. In every functional the cell is held at r²SCAN's lattice, and the host's sites and the distances between them are r²SCAN's. At each charge r²SCAN relaxed many starts in the small cell (sites, bonds made or broken, spins and random moves), and the best of those in the main cell. HSE06 then relaxed the best few at the charges that might be stable, with further starts where a carrier might settle on one atom. In the main cell the lowest states' energies add r²SCAN's change from that k-point to a 2×2×2 mesh. Charged cells have Kumagai and Oba's correction (Phys. Rev. B 89, 195205), by our own code, with the static permittivity. Band edges are the perfect crystal's in the same functional, a hybrid's from a coarse mesh plus r²SCAN's change to a fine one, and they aren't shifted to the measured gap. As a check of the size, r²SCAN's lowest structures were relaxed again in the large cell. There is no spin–orbit coupling, dispersion term or vibrational energy. Each run's spin is collinear and fixed. Open shells with no net spin were tried only on dangling bonds in a covalent crystal, or where some moments had turned over by themselves. Holes on separate anions were mostly tried only with parallel spins, so their net spin is undecided.", "known_error": "Against 60 measured levels of pairs, most of them in Si and none a deep one in an oxide, this method's HSE06 missed by 0.09 eV on average and by at most 0.42, so close levels or spins may be in the wrong order, and 14 of the 60 came out metastable or at or beyond a band's edge. Against 18 measured binding energies HSE06 missed by 0.21 eV on average and by at most 0.74, nearly always binding too strongly. Other functionals' values weren't checked against measurements. Levels in wide-gap oxides and nitrides are probably less sure, since they move with the share of exact exchange. The large cell moved about 95% of r²SCAN's levels and bindings by 0.09 eV or less, though it tends to move a layered host's further. Searching 61 defects again, with three times the random moves, found a lower state in HSE06 for 5 of them, by 0.2 to 0.5 eV, and at 7 of 183 stable charges.", "definitions": "The two parts are nearest neighbours of their kinds of site, and an interstitial lies beside its partner or on an atom beside it. A binding energy is the separate parts' energy less the pair's, so it's positive where they attract. At a fixed charge the parts share it in the cheapest way that their counted states allow, which may leave a hole (h⁺) or an electron (e⁻) to the crystal. At a given Fermi level each has its own stable charge, and electrons come and go at that level. A neutral defect is the lowest of its neutral state and its charged ones with their carriers given to the crystal, at the band's edge or self-trapped. Each charge has the lowest sites, shape and spin that were found for it, so a level may join states on unlike sites. Levels are thermodynamic. Stable charges, structures and unlabelled values are HSE06's. A level at or just beyond an edge is of a localised state, and may lie inside the real gap, above all where HSE06's is too narrow. Another functional's values are for the same charges, from its own valence band, and may lie outside its own gap. They're left out where no such state was obtained in it, or its lowest isn't counted. A state isn't counted if a carrier has over 30% of its weight spread on the far half of the atoms, so shallow, hydrogen-like levels are missing, and such a donor or acceptor shows as charged across the gap. Nor is one in which the host breaks down at an extreme charge, by joining its anions with more holes than the parts bring or by further atoms leaving their sites, though most that have a milder charge's shape do count, as do most pairs with v_O at +2. Such states weren't searched in full. A state's energy is its cell's less the perfect cell's, with its electrons exchanged at the valence band's top and no reservoir for its atoms. Its nearest atoms are in Å from its middle. An atom's moment is the spin in its share of the cell, which can be a neighbour's dangling bond's. A small v is a vacancy.", "notes_with_values_in_HSE06_unless_they_name_another_method": ["Some of these results are doubtful; see the notes after them."], "band_gap_eV": {"HSE06": 2.24, "r2SCAN": 1.84}, "binding_energies": {"at_fixed_charge": [{"reaction": "Cd_Ga(-1) + Cd_Ga(-1) + h⁺ → Cd_Ga–Cd_Ga(-1)", "binding_eV": {"HSE06": 0.21}}, {"reaction": "Cd_Ga(-1) + Cd_Ga(-1) → Cd_Ga–Cd_Ga(-2)", "binding_eV": {"HSE06": -0.38, "r2SCAN": -0.37, "r2SCAN_in_the_large_cell": -0.37}}], "by_fermi_level_in_HSE06": [{"fermi_level": "the valence band's top", "reaction": "Cd_Ga(-1) + Cd_Ga(-1) → Cd_Ga–Cd_Ga(-1) + e⁻", "binding_eV": {"HSE06": 0.21}}, {"fermi_level": "mid-gap", "reaction": "Cd_Ga(-1) + Cd_Ga(-1) → Cd_Ga–Cd_Ga(-2)", "binding_eV": {"HSE06": -0.38}}, {"fermi_level": "the conduction band's bottom", "reaction": "Cd_Ga(-1) + Cd_Ga(-1) → Cd_Ga–Cd_Ga(-2)", "binding_eV": {"HSE06": -0.38}}], "between_neutral_defects_in_HSE06": {"binding_eV": {"HSE06": 0.21}, "with_their_carriers_in_the_crystal": ["Cd_Ga–Cd_Ga(-1)", "Cd_Ga(-1)"]}, "further_apart_in_r2SCAN": {"charge": -2, "about": "Some pairings beyond nearest neighbours, on the nearest pair's kinds of site, each relaxed once at its spin, with no search. A negative energy means that it's bound more strongly.", "pairings": [{"sites_apart_Å": 5.45, "energy_above_the_nearest_pair_eV": {"r2SCAN": -0.16}}]}}, "stable_charges_in_HSE06": [-1, -2], "charge_transition_levels": [{"transition": "(-1/-2)", "above_valence_band_eV": {"HSE06": 0.59, "r2SCAN": 0.47, "r2SCAN_in_the_large_cell": 0.48}, "below_conduction_band_in_HSE06_eV": 1.65}], "parts_alone": {"Cd_Ga": {"stable_charges_in_HSE06": [-1], "charge_transition_levels": []}}, "states": [{"method": "HSE06, with r²SCAN's change to the finer mesh in its energy", "charge": -1, "stable_for_fermi_levels_eV": [0.0, 0.59], "net_spin_μB": 1, "structure": "One Cd lies on a 4-fold site of Ga, with 4 P at 2.48 to 2.52 Å. One Cd lies on a 4-fold site of Ga, with 4 P at 2.48 to 2.52 Å. Those two atoms are 3.81 Å apart. Its largest moments, in μB, are 0.34 on P, 0.12 on P and 0.12 on P.", "energy_eV": {"HSE06": -8945.109}, "of_which_Kumagai_Oba_correction_eV": 0.053, "nearest_atoms": ["Cd 1.35 0.00 -1.35", "Cd -1.35 0.00 1.35", "P -2.80 1.39 -0.10", "P -0.10 1.39 -2.80", "P 0.10 1.39 2.80", "P 2.80 1.39 0.10", "P 0.00 -1.65 0.00", "P 2.77 -1.52 -2.77", "P -2.77 -1.52 2.77"]}, {"method": "HSE06, with r²SCAN's change to the finer mesh in its energy", "charge": -2, "stable_for_fermi_levels_eV": [0.59, 2.24], "net_spin_μB": 0, "structure": "One Cd lies on a 4-fold site of Ga, with 4 P at 2.47 to 2.50 Å. One Cd lies on a 4-fold site of Ga, with 4 P at 2.47 to 2.50 Å. Those two atoms are 3.88 Å apart.", "energy_eV": {"HSE06": -8944.521}, "of_which_Kumagai_Oba_correction_eV": 0.302, "nearest_atoms": ["Cd -1.37 0.00 1.37", "Cd 1.37 0.00 -1.37", "P 0.00 -1.53 0.00", "P -2.79 1.45 -0.08", "P -0.08 1.45 -2.79", "P 0.08 1.45 2.79", "P 2.80 1.45 0.08", "P 2.82 -1.44 -2.82", "P -2.81 -1.44 2.82"]}], "search": {"charges_tried": [-4, -3, -2, -1, 0, 1, 2], "r2SCAN_relaxations_in_the_small_cell": 259, "r2SCAN_relaxations_in_the_main_cell": 10, "HSE06_relaxations": 3}, "host_crystal": {"lattice": "relaxed in r²SCAN", "primitive_cell_Å": ["2.7255 -2.7255 0.0000", "-2.7255 0.0000 -2.7255", "2.7255 2.7255 0.0000"], "atoms_Å": ["Ga 0.0000 0.0000 0.0000", "P 1.3628 -1.3628 -1.3627"], "static_permittivity_in_r2SCAN_xx_yy_zz": [11.4, 11.4, 11.4], "supercells": {"small": {"atoms": 64, "nearest_image_Å": 10.9}, "main": {"atoms": 216, "nearest_image_Å": 16.4, "matrix": [[-3, -6, -3], [-3, 0, 3], [-3, 0, -3]], "k_point": [0.23, -0.23, -0.25]}, "large": {"atoms": 512, "nearest_image_Å": 21.8}}}, "notes_on_the_results": {"notes_with_values_in_HSE06_unless_they_name_another_method": ["Cd_Ga–Cd_Ga(0) has a state whose carrier is too diffuse for this cell (35% of it is on the far half of the atoms), which isn't counted. As the cell gives it, it would be stable by up to 0.19 eV, so a level near that band may be missing."]}, "run_times": ["search of many r²SCAN relaxations, four at a time, in the small cell, 9 runs (64 atoms): 475 to 1,526 s each on 16 vCPUs (AMD EPYC, Intel Xeon).", "r²SCAN relaxation, in the main cell, 12 runs: 4 to 10 s each on one H100.", "HSE06 band edges, in the primitive cell (2 atoms): 6 s on 32 vCPUs (AMD EPYC).", "r²SCAN band edges, in the primitive cell, 2 runs (2 atoms): 5 to 24 s each on 32 vCPUs (AMD EPYC).", "HSE06 relaxation, in the main cell, 4 runs: 10 to 27 s each on one H100.", "r²SCAN single point, in the main cell on 2×2×2 k-points, 9 runs: 7 to 13 s each on one H100.", "r²SCAN single point, in the main cell, 3 runs: 4 to 6 s each on one H100.", "r²SCAN relaxation, in the large cell, 4 runs: 11 to 27 s each on one H100."]}